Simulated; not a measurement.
{"formula": "PtSbSe", "space_group": "P3m1", "property": "electric field gradients and quadrupole couplings", "method": {"name": "r²SCAN", "program": "dft", "known_error": "In our tests on 74 crystals, 83 quadrupole couplings of various elements lay typically 10% from the measured ones, and within 25% four times in five, though small ones can be far off."}, "notes": ["The gradients are for atoms at rest. Vzz is the tensor's principal value of largest size. A coupling is the size of eQVzz/h, for the isotope's tabulated quadrupole moment Q (Stone, IAEA, INDC(NDS)-0833, 2021).", "Spin–orbit coupling is left out, which can move the gradients at and beside Pt and Sb. In our tests it moved some heavy elements' by next to nothing, and Bi's in Bi₂Se₃ by over half."], "caution": "Some of these results are doubtful; see the notes after them.", "values": {"sites": {"Pt": {"Vzz_1e21_V_per_m2": null}, "Sb": {"Vzz_1e21_V_per_m2": 7.77, "asymmetry": 0.0, "Vzz_axis": "along c", "isotope": "121Sb", "quadrupole_coupling_size_MHz": 102, "highest_NQR_line_MHz": 30.6}, "Se": {"Vzz_1e21_V_per_m2": 5.65, "asymmetry": 0.0}}}, "structure": {"cell": {"a": 3.916, "c": 4.981}, "sites": [["Pt", "1a", 0, 0, 0], ["Sb", "1b", "1/3", "2/3", 0.2707], ["Se", "1c", "2/3", "1/3", 0.7356]], "relaxed_in": "r²SCAN", "starting_structure": "a calculated one from the Alexandria database"}, "ground_state": {"method": "r²SCAN", "program": "dft", "energy_above_hull_meV_per_atom": 104, "magnetic_order": "none"}, "notes_on_the_results": {"notes": ["In 10²¹ V/m², Vzz comes out as +5.49 (asymmetry 0.00) at Pt. That isn't given as a value, since it's what is left of large parts that cancel, on which our codes have disagreed.", "By Löwdin's projections, Sb's p orbital along the axis of Vzz holds 0.96 electrons, and the two across it 1.01 each on average. These counts move charge from anions to cations, so they compare only between sites with like neighbours, and to about 0.03 electron. In our tests an imbalance of under 0.2 electron followed the gradient poorly.", "At Se, a coarser mesh of k-points may change the gradient by up to a quarter, or by 0.04 × 10²¹ V/m² where it is small.", "The remaining notes are on the crystal's structure and ground state.", "Another structure of this formula, one from the Materials Project in space group P2_13, lies 82 meV per atom below the crystal."]}, "run_times": {"this_property": ["r²SCAN single point with electric field gradients (3 atoms, 18,000 k-points): 14 s on 16 vCPUs (AMD EPYC).", "r²SCAN single point with electric field gradients (3 atoms, 6,174 k-points): 50 s on 4 vCPUs (Intel Xeon).", "r²SCAN single point (3 atoms, 3,757 k-points): 51 s on 4 vCPUs (Intel Xeon).", "Together these used 10 vCPU-minutes."]}}